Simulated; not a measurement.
{"formula": "La2CoGa2", "space_group": "C2/m", "property": "Bader charges", "method": {"name": "r²SCAN, with Bader's analysis of the density", "program": "our DFT code", "known_error": "In our tests on over 100 crystals, our DFT code's and VASP's mean charges of an element differed by 0.01 e in the median, and by about 0.3 e at most, in perchlorates, where our DFT code's match a calculation with all the electrons."}, "notes": ["Sites are numbered by element in the order of the structure's list, and are given only where an element's atoms differ by 0.05 e or more.", "A Bader charge is not an oxidation state: in a salt it's usually smaller, and in an alloy it also counts how the atoms share the space.", "Our own script averages the atoms' charges, and gives any maximum of the density on a bond between two like atoms of a non-metal or metalloid to those atoms.", "Electrons between the atoms, as in an electride, count as an atom's unless the density has a maximum there.", "The remaining notes are on the crystal's structure and ground state.", "r²SCAN puts the magnetic metals Cr, Fe and Co too low in energy beside many of their compounds, so one that has been made can seem unstable, most of all where that element is among its competing phases.", "r²SCAN can give a metal moments that are too large, or that the real one lacks, and can choose the wrong order."], "caution": "The crystal's structure or ground state is in some doubt; see the notes after the results.", "values": {"mean_charges_e": {"La": 1.14, "Co": -0.53, "Ga": -0.88}, "charges_of_unlike_sites_e": {"La1": 1.08, "La2": 1.21, "Ga1": -0.59, "Ga2": -1.16}, "mean_basin_volumes_Å3": {"La": 24.9, "Co": 17.6, "Ga": 23.5}}, "structure": {"cell": {"a": 10.587, "b": 4.604, "c": 10.367, "beta": 115.11}, "sites": [["La", "4i", 0.0924, 0, 0.3921], ["La", "4i", 0.3306, 0, 0.8248], ["Co", "4i", 0.3421, 0, 0.1174], ["Ga", "4i", 0.0937, 0, 0.9409], ["Ga", "4i", 0.3843, 0, 0.3717]], "relaxed_in": "r²SCAN", "starting_structure": "a calculated one from the Alexandria database"}, "ground_state": {"method": "r²SCAN", "program": "our DFT code", "energy_above_hull_meV_per_atom": 87, "magnetic_order": "antiferromagnetic"}, "notes_on_the_results": {"notes": ["The remaining notes are on the crystal's structure and ground state.", "In its magnetic order, a distortion shifts atoms by up to 0.05 Å, which is averaged out in the structure that is given."]}, "run_times": {"this_property": ["Our DFT code, r²SCAN single point with Bader charges (40 atoms, 144 k-points, spin-polarised): 12 min on 16 vCPUs (Intel Xeon)."]}}